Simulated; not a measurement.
{"series": "Pairs of In on a site of Cd with a defect on a site of Te in zinc-blende CdTe, at the charge 0", "what_changes": "the partner", "about": "These values are gathered from the members' own records, and the series may have further members that aren't given here. A pair of members is compared in the methods that have both. The methods disagree on it if two put it in opposite orders, each by more than any stated margin, and it's otherwise too close to tell if one is within that margin. Signs are counted likewise. A percentage is null where the mean size is within the margin. Agreement between methods doesn't show that they're right.", "quantities": [{"quantity": "the relaxation volume, in Å³", "methods_and_checks": ["Plane-wave PAW DFT, from supercells' stresses, with each method on its own lattice. Against measurements, and as a share of their mean size, HSE06 missed the volumes of 12 dopants in Si, Ge, GaAs and diamond by 20% on average, the pressure shifts of 16 levels in Si, Ge, GaAs and InP by 19%, and the traceless dipoles of 6 defects in Si and diamond by 26%, with every clear sign right. Most of those levels' shifts are largely the band's own. No other host was checked, and so no oxide or nitride."], "members": [{"member": "As on a site of Te", "HSE06": -13.7, "DD-r²SCAN": -13.8, "r²SCAN": -13.6}, {"member": "Cl on a site of Te", "HSE06": 2.6, "DD-r²SCAN": -0.1, "r²SCAN": -0.6}, {"member": "P on a site of Te", "HSE06": -21.4, "DD-r²SCAN": -21.1, "r²SCAN": -21.1}], "agreement": {"margin": 0.7, "all methods": {"on_each_member's_sign": {"agree": 2, "disagree": 0, "too_close_to_tell": 1}, "on_each_pair's_order": {"agree": 3, "disagree": 0}}, "DD-r²SCAN against HSE06": {"on_each_member's_sign": {"agree": 2, "disagree": 0, "too_close_to_tell": 1}, "on_each_pair's_order": {"agree": 3, "disagree": 0}, "mean_difference": -0.833, "mean_absolute_difference_as_percent_of_the_mean_size": 8.2, "mean_absolute_difference_in_changes_between_members_as_percent_of_their_mean_size": 12.5}, "r²SCAN against HSE06": {"on_each_member's_sign": {"agree": 2, "disagree": 0, "too_close_to_tell": 1}, "on_each_pair's_order": {"agree": 3, "disagree": 0}, "mean_difference": -0.933, "mean_absolute_difference_as_percent_of_the_mean_size": 9.5, "mean_absolute_difference_in_changes_between_members_as_percent_of_their_mean_size": 14.6}}}]}